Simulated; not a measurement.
{"formula": "Sr2SmNbO6", "space_group": "P2_1/c", "property": "large polarons", "method": {"name": "r²SCAN, by Fröhlich's model and Feynman's solution of it, from the band masses, the Born charges and the vibrations at Γ", "program": "our DFT code", "known_error": "In our tests on six simple semiconductors and halides, the electrons' coupling lay within 20% of the value that follows from measurements in five (listed by Devreese, arXiv:cond-mat/0004497) and was half of it in CuCl (whose measured phonon we took from memory), and holes, edges of d or f bands and compounds of Pb, Bi or Po weren't tested; none of those tests used our PAW files with 4f in the core."}, "notes": ["With 4f held in the core, the band edges are those of the other electrons, and the real crystal may have a 4f level between them.", "Masses are in electron masses, at the polar phonons' energy from each band edge, and α is the Fröhlich coupling. The model leaves out short-range forces, which can trap a carrier whatever its α.", "Here k is in the reciprocal vectors of the cell that is given.", "The remaining notes are on the crystal's structure and ground state.", "Sm is calculated as trivalent, with its 4f electrons held in the core, so their moment and levels are left out. Its PAW file is pslibrary's, regenerated with an added f projector that was set by agreement with VASP.", "Sm's empty 4f level may really lie below the conduction band, and narrow the gap.", "The gap in r²SCAN is usually too narrow, unless a real 4f level lies inside it."], "caution": "The crystal's structure or ground state is in some doubt; see the notes after the results.", "structure": {"cell": {"a": 5.845, "b": 5.969, "c": 10.15, "beta": 124.89}, "sites": [["Sr", "4e", 0.2599, 0.0428, 0.7491], ["Sm", "2a", 0, 0, 0], ["Nb", "2d", 0.5, 0, 0.5], ["O", "4e", 0.1789, 0.0313, 0.2695], ["O", "4e", 0.2712, 0.6898, 0.0454], ["O", "4e", 0.3653, 0.2258, 0.0515]], "relaxed_in": "r²SCAN", "starting_structure": "a calculated one from the Materials Project"}, "values": {"electron_frohlich_coupling": 2.74, "electron_polaron_binding_meV": 197, "electron_polaron_mass_m_e": 1.7, "hole_frohlich_coupling": null, "hole_polaron_binding_meV": null, "hole_polaron_mass_m_e": null, "mean_longitudinal_polar_phonon_meV": 69}, "ground_state": {"method": "r²SCAN", "program": "our DFT code", "energy_above_hull_meV_per_atom": 0, "magnetic_order_without_4f_moments": "none"}, "notes_on_the_results": {"notes": ["ε∞ is 4.29 and ε₀ is 34.5, and 1/ε∞ − 1/ε₀, as a mean over directions, is 0.204. The longitudinal polar modes that screen most lie between 32 and 86 meV.", "Electrons, at Γ: the conductivity mass is 0.95, and α uses ⟨√m⟩² = 0.88. Summed over the polar modes, α is 2.74, and with a mean phonon of 69 meV the length √(ħ/2mω) is 7.9 Å. The polaron is bound by 197 meV, and its mass is 1.7. Another valley at the zone-boundary point k = (0.5, 0.5, −0.5), 0.13 eV further from the gap, is left out.", "Holes, at a point near k = (0.03, 0.34, −0.31): the conductivity mass is 6.8, and α uses ⟨√m⟩² = 7.3. Summed over the polar modes, α is 7.90, and with a mean phonon of 69 meV the length √(ħ/2mω) is 2.7 Å. The polaron is bound by 661 meV, and its mass is 220. By direction and band, the masses run from about 2.8 to 24 or more, so one mass stands for them only roughly. The polaron's binding and mass are unsure, since so strongly coupled a carrier may well trap itself and hop, which a large polaron's model doesn't describe. Many carriers would lie further from the edge than the band was followed, so the conductivity mass and the polaron's mass are rough. None of these numbers for the holes counts as a value, since in some directions their band turns back short of the energy at which its mass is fitted, so that the fitted masses jump from one direction to the next, and since in r²SCAN another valley at a point near k = (0.24, 0, −0.51), or a flat stretch of the band, lies within 0.05 eV of their edge, and the model leaves that out.", "Each band within 0.12 eV of an edge is calculated out to 0.4 Å⁻¹ from it, and interpolated smoothly between the calculated directions. The conductivity mass is from the carriers' mean squared speed in those bands, by Boltzmann's weights. Their kT is set to two fifths of the phonons' energy, so that a parabolic band's current would be carried at that energy.", "For the coupling and the range of masses, a band is taken as a parabola in each direction, which understates α and the polaron's mass where it flattens further out. Where it doesn't reach the phonons' energy, the parabola is fitted where it comes nearest to that, and is rough. In the coupling, a split-off band counts by its Boltzmann factor at 300 K, or is left out if it's over 0.04 eV away and flat in some direction. A polaron's mass is the conductivity mass times the factor that Feynman's whole solution gives for the ellipsoid that best fits its band.", "The remaining notes are on the crystal's structure and ground state.", "Learned potentials relaxed some other structures of this formula and put them higher, and DFT didn't calculate them, so one may still be lower."]}, "run_times": {"this_property": ["Our DFT code, r²SCAN DFPT Γ-point phonons, permittivity and Born charges with their ground state (20 atoms, 36 k-points, 144-point k-mesh for the field's response in a reduced basis): 7.3 min on 16 vCPUs (Intel Xeon).", "Our DFT code, r²SCAN single point with band energies, 2 runs (20 atoms, 36 k-points): 20 s (bands at 105 k-points) and 45 s (bands at 393 k-points) on 16 vCPUs (Intel Xeon).", "Our DFT code, r²SCAN single point with band energies, 7 runs (20 atoms, 36 k-points): from 12 s (bands at 1 k-point) to 32 s (bands at 25 k-points) on 4 vCPUs (Intel Xeon), summing to 2.4 min.", "Together these used 2.4 vCPU-hours."]}}